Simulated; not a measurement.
{"formula": "Sr2PdIn2", "space_group": "C2/m", "property": "orbital make-up of the electronic states", "method": {"name": "r²SCAN, with Löwdin's projections of the states", "program": "our DFT code", "known_error": "In our tests on 61 crystals, our DFT code and VASP agreed within 0.05 eV on a centre and 1 point on a share nine times in ten, but another choice of orbitals often changes a share by 10 to 60% of itself, and typically moves a centre by 0.1 eV, or by 0.3 for an early metal's d and 0.7 for a metal's p."}, "notes": ["Our DFT code projects the states on free atoms' orbitals, made orthogonal by Löwdin's method, and our own script averages over energy, so counts and shares are approximate.", "A shell's centre is the mean energy of the middle 80% of its filled states, over all its element's atoms, and its marks are the means around their 10% and 90% points. Its count includes its share of the bonds, so a formally empty shell has one too.", "Energies are from the Fermi level, and states are counted down to −12 eV, or −17 for In 5s and In 5p. A shell may have gaps between its marks, so its centre is a mean and needn't be a level. Weight in a distant band can pull a mark far out, and the centre too.", "Densities of states are of both spins, and are converged to about 5%, except beside narrow peaks and in dips. Those at the Fermi level are averaged over about 0.1 eV, so beside a steep edge they take in its tail.", "The rest of the states lies in shells that aren't named, such as most elements' outer s, or in no orbital, as between the atoms. Most metals' empty p shells aren't projected on, so their neighbours' counts and shares take in part of that weight.", "The empty d shell of Sr is projected on for the shares, and not for the counts.", "The d shell of Sr is wide enough to take in part of the neighbours' states, so its weight at the Fermi level can be too high.", "These states are calculated without spin–orbit coupling, which would split In 5p."], "values": {"filled_shells": {"Pd 4d": {"electrons_per_atom": 9.5, "centre_eV": -2.95, "lower_mark_eV": -3.7, "upper_mark_eV": -2.2}, "In 5s": {"electrons_per_atom": 1.5, "centre_eV": -5.32, "lower_mark_eV": -7.0, "upper_mark_eV": -1.7}, "In 5p": {"electrons_per_atom": 2.6, "centre_eV": -1.67, "lower_mark_eV": -4.3, "upper_mark_eV": -0.3}}, "states_at_the_fermi_level_per_eV_per_atom": 0.53, "mean_states_per_eV_per_atom_in_ranges_from_the_fermi_level": {"−1.5 to 0 eV": 0.55, "−0.3 to 0 eV": 0.53, "0 to 0.3 eV": 0.59, "0 to 1.5 eV": 0.6}, "shares_at_the_fermi_level_percent": {"In 5p": 52, "Sr 4d": 31, "Pd 4d": 7, "In 5s": 3, "the rest": 7}, "states_at_the_fermi_level_per_eV_per_atom_of_its_element": {"Sr 4d": 0.42, "Pd 4d": 0.18, "In 5s": 0.037, "In 5p": 0.68}}, "structure": {"cell": {"a": 11.983, "b": 4.485, "c": 12.115, "beta": 113.84}, "sites": [["Sr", "4i", 0.0104, 0, 0.1646], ["Sr", "4i", 0.1918, 0, 0.6193], ["Pd", "4i", 0.3047, 0, 0.1741], ["In", "4i", 0.3138, 0, 0.9433], ["In", "4i", 0.4789, 0, 0.6163]], "relaxed_in": "r²SCAN", "starting_structure": "a calculated one from the Alexandria database"}, "ground_state": {"method": "r²SCAN", "program": "our DFT code", "energy_above_hull_meV_per_atom": 31, "magnetic_order": "none"}, "notes_on_the_results": {"notes": ["Within 1.5 eV of the Fermi level the density of states, per eV and atom and averaged over about 0.1 eV, is highest (0.86) at the upper end of that range. Within 1.5 eV of the Fermi level it is lowest (0.41) at −1.15 eV."]}, "run_times": {"this_property": ["Our DFT code, r²SCAN single point with density of states, 2 runs (10 atoms, 9×9×9 k-mesh, 16×16×16 k-mesh for the density of states): 2.4 to 2.7 min each on 16 vCPUs (AMD EPYC).", "Of these, the runs added for the analysis of the shells (methods run: r²SCAN) used 38 vCPU-minutes.", "Of these, the runs added for the analysis of the Fermi level (methods run: r²SCAN) used 43 vCPU-minutes.", "A calculation may also rest on runs that weren't added for it."]}}